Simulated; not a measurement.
{"formula": "Fe2GeO4", "space_group": "Fd-3m", "property": "relaxed structure and ground state", "method": {"name": "LAK", "program": "VASP 6.6.1", "in_general": "The crystal is relaxed with density functional theory in VASP, a plane-wave PAW code, using LAK, a meta-GGA functional, with spin. DFT starts from a learned potential's guess (PET-MAD or PET-OMat) where that lies near the starting structure, and from the starting structure too where the guess goes far. A few collinear magnetic orders are tried wherever a moment survives, and the relaxation keeps the starting symmetry unless such an order lowers it. All this is at 0 K, for perfectly ordered crystals, without zero-point energy, spin–orbit coupling, a Hubbard U or long-range dispersion forces. VASP gives the energies, forces and stresses, and our own optimiser moves the atoms and the cell, with the stress corrected for the finite cutoff.", "caveats": ["The ground state's runs didn't search the filling of the open d or f shell, so a state of lower energy, perhaps with a gap, may have been missed."]}, "caution": "Some of these results are doubtful; see the notes after them.", "values": {"volume_Å3_per_atom": 10.92, "density_g_per_cm3": 5.4, "formation_energy_eV_per_atom": -1.621, "band_gap_eV": 0.0, "magnetic_order": "ferromagnetic", "net_spin_moment_μB_per_formula_unit": 8.01, "largest_atomic_spin_moment_μB": 3.55}, "structure": {"origin_choice": 2, "cell": {"a": 8.487}, "sites": [["Fe", "16c", 0, 0, 0], ["Ge", "8b", 0.375, 0.375, 0.375], ["O", "32e", 0.2529, 0.2529, 0.2529]], "relaxed_in": "LAK", "starting_structure": "a measured one from the Crystallography Open Database", "before_relaxation": {"space_group": "Fd-3m", "origin_choice": 2, "cell": {"a": 8.413}, "sites": [["Fe", "16c", 0, 0, 0], ["Ge", "8b", 0.375, 0.375, 0.375], ["O", "32e", 0.2534, 0.2534, 0.2534]]}}, "measured": ["Measured at an unlisted temperature: a = 8.413 Å (Welch et al., Mineralogical Magazine, 2001; COD 9009520). The relaxed volume is 2.7% larger. In the measured cell, the relaxed fractional coordinates put every atom within 0.01 Å of its measured place."], "notes_on_the_results": {"notes": ["Relaxed Fe₂GeO₄: space group Fd-3m, 14 atoms in the primitive cell, 10.92 Å³ per atom, 5.40 g/cm³", "Neighbours: Fe has 6 O at 2.15 Å [FeO₆ octahedron]. Ge has 4 O at 1.80 Å [GeO₄ tetrahedron]. O has 1 Ge at 1.80 Å and 3 Fe at 2.15 Å. The shortest Fe–Fe distance is 3.00 Å, Fe–Ge 3.52 Å and Ge–Ge 3.67 Å.", "Formation energy: −1.621 eV per atom, from ferromagnetic bcc Fe (space group Im-3m), Ge (space group Fd-3m) and O₂ molecules.", "Magnetism: ferromagnetic, with a net moment of 8.01 μB per formula unit (μ₀M = 1.221 T). The moments within atomic spheres, whose radii are about 0.4 of each atom's shortest bond and so grow with it, are Fe 3.55 and 3.50; O 0.14 μB.", "This is the lowest state found from six collinear starts. On the structure to which parallel spins first relaxed, rougher runs with fewer k-points give the states these energies in meV per Fe, by the share of Fe–Fe pairs that are opposed: 1/4 at 3.00 Å and half at 5.20 Å, −3.7; parallel, 0; 1/3 at 3.00 Å and 2/3 at 5.20 Å, +11.7; 2/3 at 3.00 Å and 1/3 at 5.20 Å, +18.6. With each relaxed and with the full k-points, the best other state lies 5.1 meV per Fe higher. The list leaves out further states, from +29 up.", "Parallel spins gain 7.6 meV per Fe by a distortion that changes the crystal's symmetry, to which an opposed order led, and the comparison allows for that.", "That distortion strains the crystal by up to 0.7% and shifts atoms by up to 0.01 Å, which is averaged out in the structure above.", "Band gap (LAK): none, as the valence and conduction bands overlap, by at least 0.21 eV. The density of states at the Fermi level, averaged over about 0.1 eV, is 0.13 per eV per atom. Its spin polarisation is 93%, in favour of the minority spin. It is on the verge of being a half-metal, and isn't counted as one: the minority spin has a gap of 0.10 eV, with the Fermi level within 0.05 eV of its upper edge."]}, "run_times": {"this_calculation": ["VASP, LAK single point, 9 runs: from 96 s (14 atoms, 5×5×5 k-mesh, light settings) to 2.0 h (28 atoms, 54 k-points, spin-polarised, light settings) on 4 vCPUs, summing to 3.5 h.", "VASP, LAK single point, 7 runs (spin-polarised): from 9.2 min to 2.0 h (both of those: 28 atoms, 64 k-points, light settings) on 16 vCPUs, summing to 4.9 h.", "The learned potential PET-OMat, finite-difference Hessian to precondition DFT's relaxation, 3 runs: from 8 s (14 atoms) to 11 s (28 atoms) on 4 vCPUs, summing to 29 s.", "VASP, LAK relaxation, 2 runs (spin-polarised): 8.8 min (14 atoms, 5×5×5 k-mesh, 3 steps) and 63 min (28 atoms, 32 k-points, 4 steps) on 16 vCPUs.", "VASP, LAK relaxation (28 atoms, 196 k-points, spin-polarised, 5 steps): 4.8 h on 32 vCPUs (AMD EPYC).", "VASP, LAK single point with band energies (14 atoms, 7×7×7 k-mesh, bands at 410 k-points, spin-polarised): 65 min on 16 vCPUs (AMD EPYC).", "Together these used 283 vCPU-hours."]}}